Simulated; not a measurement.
{"material": "amorphous SiO₂/largely crystalline HfO₂ with an oxide layer of 75% Dy and 25% B", "family": "dipole layers between amorphous silica and largely crystalline hafnia", "design": {"dopant": "Dy", "codopant": "B", "share": 25}, "added_cations_1e14_per_cm2": {"B": 1.81, "Dy": 5.44}, "method": "Learned potentials made this structure. NEP89 quenched the two films, and PET-MAD relaxed them, and then, with every mass set to 25 u, melted the middle of the stack at 5000 K, held it at 3200 K for 4.5 ps, cooled it to 1400 K in 9 ps and then to 100 K, and relaxed it. r²SCAN in our DFT code at 500 eV (PAW, Γ point, dipole correction) then relaxed it for up to 12 steps, towards 0.12 eV/Å. Atoms tagged 0 stayed where the potentials put them, and those tagged 2 moved as one body. The undoped stacks' and crystalline oxides' values were calculated beforehand in our DFT code, with the same PAW files. A threshold shift is the vacuum step of a blank, which is the same stack with a layer of HfO₂, less this stack's. The learned potential is poor for open 4f shells, so it melted Y in place of Dy, and only the DFT relaxation tells the two apart. There Dy is trivalent, with its 4f electrons held in the core, so their levels are left out of the gap.", "check_against_measurements": "This method missed its check: for six elements, differences between mean shifts were 0.32 V off, where 0.25 was allowed and predicting no change gives 0.44. That supports a large change's direction, and not its size. The other quantities are unchecked. No measured shift was compared for B. Measured with Dy alone, in other stacks: about −0.25 V from a 1 nm cap, of which an unknown share reached the interface (Van Elshocht et al., Journal of Vacuum Science and Technology B 27, 209, 2009).", "limits": "There is no silicon channel, gate metal or fixed charge, and the layer was put at the interface by hand. The potentials have no explicit long-range electrostatics. PET-MAD's energies favour large dipoles more than r²SCAN's do, so it probably exaggerates differences between layers. The slab's free faces can set its gap. The melt's height is fixed by an assumed volume for each oxide, which the added thickness mostly repeats.", "note": "This is one small glass. Its step scatters from glass to glass by 0.6 to 1.2 V, depending on the layer, so only the mean of many is a prediction. A state's shares are as our DFT code divides it among the atoms, and another division would give other shares.", "caution": "Some of these results are doubtful; see the notes after them.", "zero_of_the_shifts": "The blank only adds HfO₂ to HfO₂, which should shift nothing, yet its vacuum step lies 0.26 ± 0.05 V from that of the stack with no layer, for an unknown cause. So the zero of these shifts is unsure by about that much, and those from the blank were mostly more negative than the measured ones. This layer's mean shift is negative from the blank and positive from the stack with no layer, so the calculation doesn't show which way it moves a threshold.", "threshold_shift_of_all_cells_V": {"mean": -0.259, "standard_error": 0.069, "cells": 128, "mean_from_the_stack_with_no_layer": 0.006}, "r2SCAN": {"vacuum_step_hafnia_less_silica_eV": -0.8, "slab_gap_eV": 4.256, "highest_filled_state_shares": {"Si": 0.0, "O": 0.94, "Hf": 0.03, "Dy": 0.03, "B": 0.01}, "lowest_empty_state_shares": {"Si": 0.0, "O": 0.4, "Hf": 0.6, "Dy": 0.0, "B": 0.0}, "threshold_shift_V": -0.744, "largest_force_left_eV_per_angstrom": 0.84, "dopants": {"B": {"effective_coordination_number": 2.97, "oxygen_bond_angstrom": 1.371, "share_of_its_oxygens_on_Si": 0.17, "share_of_its_oxygens_on_Hf": 0.17}, "Dy": {"effective_coordination_number": 4.79, "oxygen_bond_angstrom": 2.243, "share_of_its_oxygens_on_Si": 0.16, "share_of_its_oxygens_on_Hf": 0.68}}, "Si_O_Si_bridges": 46, "oxygens_on_one_Si": 4, "O_O_bonds": 0}, "structure_from_the_learned_potentials": {"cell_angstrom": [10.5, 10.5, 29.0], "elements": "Si O Si Si Si O O O O Si O O Si O O O O O Si O O Si O O Si Si O Si O Si O O O O Si O O Si O Si O O O Si Si O Si Si Si O Si O O O Si O O O O O O O O Si O O O O O Si O O Hf O Hf O O O O O O Hf O O O Hf Hf O Hf O O Hf Hf Hf O O Hf O Hf O O Hf Hf Hf O Hf O O O Hf O O Hf Hf Hf O O O O O O Hf O O Hf O O O O O O O O O O Hf O O Hf Hf O O O O O O O Dy O Dy Dy Dy Dy O O Dy B B O O O O O O", "tags": "00001001110001000001110011011001110110111000011011000011100110111100100022121212221221212222211121112112212222112212212112211122222111111211111111111111111111111111", "positions_angstrom": [[8.664, 9.329, 6.247], [10.185, 8.838, 6.186], [7.684, 6.596, 6.1], [7.259, 2.282, 8.526], [7.776, 8.856, 11.625], [2.057, 10.131, 6.168], [5.978, 1.662, 7.732], [2.715, 5.241, 11.231], [4.205, 7.214, 12.14], [2.768, 2.358, 9.116], [9.453, 3.037, 5.253], [3.985, 9.291, 7.643], [4.941, 5.082, 6.273], [10.176, 0.1, 9.514], [10.035, 4.465, 7.502], [1.264, 8.725, 8.232], [8.048, 9.364, 7.767], [1.68, 3.224, 8.299], [7.469, 8.053, 8.566], [3.52, 9.81, 12.671], [3.636, 7.278, 9.583], [1.939, 10.017, 12.199], [6.226, 5.941, 5.757], [8.746, 0.332, 5.636], [5.3, 4.363, 9.157], [3.914, 6.314, 10.864], [8.416, 2.32, 7.41], [9.132, 0.849, 10.537], [4.219, 3.167, 9.355], [5.539, 1.998, 6.186], [4.389, 0.881, 5.916], [4.66, 4.784, 15.831], [10.497, 8.111, 10.428], [7.856, 1.447, 9.751], [3.386, 0.126, 6.957], [2.393, 2.126, 10.631], [0.486, 4.893, 9.97], [2.026, 5.938, 6.12], [6.279, 9.176, 12.202], [4.95, 10.065, 11.714], [6.784, 3.735, 9.088], [6.88, 1.986, 5.263], [7.811, 8.13, 5.498], [4.512, 8.522, 8.944], [0.859, 4.606, 8.416], [9.823, 1.976, 11.461], [0.33, 2.202, 12.733], [1.22, 8.806, 6.61], [1.096, 5.009, 11.479], [5.122, 5.235, 10.522], [9.922, 4.499, 5.873], [8.8, 5.603, 5.478], [1.813, 5.718, 7.721], [5.887, 7.891, 8.426], [10.403, 7.784, 12.027], [10.184, 2.196, 14.221], [5.827, 6.055, 13.475], [4.932, 5.23, 7.876], [3.539, 5.602, 5.655], [1.928, 9.833, 10.58], [8.456, 1.793, 16.661], [0.9, 5.006, 5.357], [4.725, 9.568, 10.175], [0.71, 9.332, 9.629], [7.734, 8.169, 10.147], [8.834, 7.94, 12.492], [4.967, 3.49, 5.962], [1.839, 7.519, 5.867], [0.916, 8.853, 12.765], [8.409, 1.913, 5.839], [7.998, 6.759, 7.714], [3.024, 1.074, 8.201], [6.289, 5.152, 22.221], [7.401, 3.402, 21.931], [10.13, 3.489, 19.572], [10.122, 10.4, 21.733], [0.892, 1.629, 20.064], [7.732, 1.653, 23.745], [5.919, 2.911, 17.859], [4.923, 1.65, 23.697], [10.121, 3.395, 21.729], [3.625, 10.4, 23.32], [3.569, 1.935, 19.626], [2.153, 10.399, 21.928], [7.403, 10.405, 21.931], [2.017, 8.779, 18.224], [1.038, 1.65, 22.21], [3.723, 5.153, 18.876], [1.039, 8.65, 22.213], [2.481, 8.651, 23.742], [2.48, 1.652, 23.736], [8.877, 3.4, 23.318], [1.039, 5.148, 22.211], [10.206, 6.654, 19.612], [5.973, 10.396, 18.017], [0.898, 5.066, 20.155], [6.29, 8.654, 22.219], [2.972, 2.912, 16.987], [7.09, 8.586, 18.074], [6.061, 1.566, 20.091], [4.873, 10.403, 21.737], [4.773, 6.774, 19.572], [9.455, 6.915, 16.528], [8.876, 10.402, 23.32], [7.734, 5.151, 23.747], [7.366, 1.449, 18.292], [10.175, 1.651, 23.689], [4.924, 5.151, 23.696], [2.151, 6.9, 21.929], [6.287, 1.653, 22.22], [5.696, 7.093, 17.861], [3.212, 10.494, 18.097], [3.626, 6.899, 23.321], [3.623, 3.4, 23.32], [10.022, 0.081, 19.638], [10.12, 6.899, 21.729], [4.923, 8.65, 23.692], [10.204, 8.499, 15.724], [2.48, 5.15, 23.742], [3.459, 8.427, 19.577], [4.754, 0.349, 15.462], [8.879, 6.9, 23.321], [7.733, 8.656, 23.746], [8.83, 1.892, 19.632], [4.68, 10.448, 19.575], [0.406, 2.961, 17.797], [4.872, 6.9, 21.736], [10.175, 5.148, 23.686], [4.872, 3.4, 21.737], [2.152, 3.402, 21.924], [10.175, 8.645, 23.689], [4.141, 3.427, 13.961], [0.566, 8.746, 20.008], [6.048, 8.655, 20.04], [0.665, 0.012, 17.913], [3.55, 9.403, 15.206], [8.422, 10.118, 18.59], [7.401, 6.904, 21.936], [2.084, 1.71, 18.252], [4.876, 3.522, 19.491], [2.739, 5.325, 14.6], [5.985, 5.151, 20.147], [0.998, 3.681, 12.41], [8.801, 7.517, 18.442], [4.67, 7.867, 14.396], [8.545, 10.272, 11.571], [9.116, 5.03, 18.992], [3.962, 2.923, 11.845], [8.2, 5.39, 15.84], [9.572, 3.631, 15.951], [6.238, 6.379, 15.609], [2.407, 5.55, 16.761], [10.335, 0.068, 15.717], [1.415, 0.963, 12.715], [7.564, 8.059, 16.229], [4.765, 2.422, 15.965], [4.923, 7.023, 13.335], [3.843, 4.592, 14.69], [0.946, 6.99, 18.073], [5.131, 1.148, 11.812], [0.403, 6.259, 12.236], [2.998, 8.011, 16.671], [1.862, 10.378, 15.27], [0.309, 5.4, 16.144]]}, "structure_after_r2SCAN": {"cell_angstrom": [10.5, 10.5, 29.0], "elements": "Si O Si Si Si O O O O Si O O Si O O O O O Si O O Si O O Si Si O Si O Si O O O O Si O O Si O Si O O O Si Si O Si Si Si O Si O O O Si O O O O O O O O Si O O O O O Si O O Hf O Hf O O O O O O Hf O O O Hf Hf O Hf O O Hf Hf Hf O O Hf O Hf O O Hf Hf Hf O Hf O O O Hf O O Hf Hf Hf O O O O O O Hf O O Hf O O O O O O O O O O Hf O O Hf Hf O O O O O O O Dy O Dy Dy Dy Dy O O Dy B B O O O O O O", "tags": "00001001110001000001110011011001110110111000011011000011100110111100100022121212221221212222211121112112212222112212212112211122222111111211111111111111111111111111", "positions_angstrom": [[8.664, 9.329, 6.247], [10.185, 8.838, 6.186], [7.684, 6.596, 6.1], [7.259, 2.282, 8.526], [7.841, 8.849, 11.602], [2.057, 10.131, 6.168], [5.978, 1.662, 7.732], [2.702, 5.242, 11.138], [4.239, 7.169, 12.115], [2.776, 2.363, 9.102], [9.453, 3.037, 5.253], [3.985, 9.291, 7.643], [4.941, 5.082, 6.273], [10.178, 0.058, 9.439], [10.035, 4.465, 7.502], [1.264, 8.725, 8.232], [8.048, 9.364, 7.767], [1.68, 3.224, 8.299], [7.469, 8.053, 8.566], [3.635, 9.75, 12.569], [3.628, 7.286, 9.566], [2.069, 10.005, 12.146], [6.226, 5.941, 5.757], [8.746, 0.332, 5.636], [5.31, 4.35, 9.134], [3.907, 6.302, 10.828], [8.416, 2.32, 7.41], [9.169, 0.825, 10.476], [4.244, 3.144, 9.302], [5.539, 1.998, 6.186], [4.389, 0.881, 5.916], [5.043, 4.449, 15.588], [10.559, 8.107, 10.457], [7.868, 1.438, 9.741], [3.386, 0.126, 6.957], [2.415, 2.143, 10.612], [0.453, 4.906, 9.959], [2.026, 5.938, 6.12], [6.348, 9.188, 12.151], [5.029, 10.076, 11.653], [6.8, 3.738, 9.08], [6.88, 1.986, 5.263], [7.811, 8.13, 5.498], [4.512, 8.522, 8.944], [0.859, 4.606, 8.416], [9.95, 1.925, 11.342], [0.445, 2.141, 12.618], [1.22, 8.806, 6.61], [1.106, 5.004, 11.453], [5.109, 5.213, 10.489], [9.922, 4.499, 5.873], [8.8, 5.603, 5.478], [1.813, 5.718, 7.721], [5.887, 7.891, 8.426], [10.474, 7.795, 12.055], [10.277, 1.992, 14.064], [5.927, 5.88, 13.195], [4.932, 5.23, 7.876], [3.539, 5.602, 5.655], [1.968, 9.836, 10.536], [8.958, 1.042, 16.35], [0.9, 5.006, 5.357], [4.788, 9.576, 10.124], [0.73, 9.323, 9.624], [7.792, 8.139, 10.135], [8.898, 7.952, 12.5], [4.967, 3.49, 5.962], [1.839, 7.519, 5.867], [0.993, 8.9, 12.766], [8.409, 1.913, 5.839], [7.998, 6.759, 7.714], [3.024, 1.074, 8.201], [6.74, 4.347, 21.769], [7.852, 2.598, 21.478], [10.739, 2.631, 19.1], [10.573, 9.595, 21.281], [1.426, 0.846, 19.566], [8.182, 0.848, 23.292], [6.566, 2.3, 17.537], [5.374, 0.845, 23.244], [10.572, 2.59, 21.276], [4.076, 9.595, 22.867], [4.046, 0.962, 19.13], [2.604, 9.594, 21.475], [7.854, 9.6, 21.479], [2.392, 7.988, 17.931], [1.488, 0.844, 21.758], [4.08, 4.51, 18.463], [1.49, 7.845, 21.76], [2.932, 7.846, 23.29], [2.931, 0.847, 23.283], [9.328, 2.595, 22.865], [1.49, 4.344, 21.758], [10.604, 5.815, 19.142], [6.446, 9.667, 17.597], [1.323, 4.278, 19.703], [6.741, 7.849, 21.767], [3.907, 2.265, 16.921], [7.542, 7.889, 17.724], [6.529, 0.747, 19.665], [5.324, 9.598, 21.284], [5.231, 6.002, 19.14], [9.92, 6.427, 16.054], [9.327, 9.597, 22.867], [8.184, 4.346, 23.294], [7.838, 0.7, 17.976], [10.626, 0.846, 23.237], [5.374, 4.346, 23.243], [2.602, 6.095, 21.476], [6.738, 0.848, 21.768], [6.093, 6.471, 17.408], [3.782, 9.558, 17.451], [4.077, 6.094, 22.868], [4.074, 2.595, 22.867], [10.504, -0.676, 19.247], [10.571, 6.094, 21.277], [5.374, 7.844, 23.24], [10.664, 8.089, 15.37], [2.931, 4.345, 23.289], [3.912, 7.701, 19.206], [5.258, -0.018, 15.138], [9.33, 6.095, 22.868], [8.184, 7.851, 23.294], [9.362, 1.139, 19.24], [5.143, 9.654, 19.152], [1.041, 2.143, 17.27], [5.323, 6.095, 21.284], [10.626, 4.343, 23.233], [5.323, 2.595, 21.285], [2.603, 2.597, 21.472], [10.626, 7.84, 23.236], [4.988, 3.037, 13.712], [0.978, 7.898, 19.6], [6.528, 7.872, 19.629], [1.136, -0.836, 17.578], [3.876, 9.209, 15.281], [8.891, 9.362, 18.256], [7.852, 6.098, 21.484], [2.647, 0.869, 17.566], [5.171, 2.766, 18.93], [3.255, 4.671, 14.045], [6.366, 4.338, 19.663], [1.008, 3.666, 12.355], [9.169, 6.686, 18.037], [4.975, 7.714, 14.318], [8.62, 10.258, 11.54], [9.762, 4.092, 18.184], [4.046, 2.949, 11.761], [8.56, 4.943, 15.447], [9.86, 3.216, 15.907], [6.66, 5.983, 15.242], [2.813, 5.076, 16.22], [10.653, -0.294, 15.464], [1.598, 0.955, 12.67], [8.044, 7.581, 15.844], [5.564, 2.018, 15.576], [5.066, 6.907, 13.22], [4.451, 4.147, 14.356], [1.288, 6.25, 17.629], [5.182, 1.158, 11.664], [0.469, 6.265, 12.257], [3.159, 7.318, 16.222], [2.328, 10.569, 15.387], [0.722, 4.897, 15.547]]}, "notes_on_the_results": {"known_limit": "Where our DFT code holds a lanthanide's 4f shell in the core, it uses pslibrary's PAW files with an added f projector. That projector was set by agreement with VASP, so a repeat in VASP isn't wholly independent. "}, "run_times": ["melt and quench of 2 cells with the learned potential PET-MAD, 64 runs (164 atoms): 3,274 to 5,510 s each on 4 vCPUs (AMD EPYC).", "r²SCAN relaxation in our DFT code, 128 runs (164 atoms): 138 to 979 s each on 16 vCPUs (AMD EPYC, Intel Xeon).", "HSE06 single point in our DFT code, 4 runs (164 atoms): 504 to 807 s each on 16 vCPUs (AMD EPYC)."]}